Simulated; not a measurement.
{"formula": "W2MoSe6", "space_group": "P-6m2", "property": "relaxed structure and formation energy", "method": {"name": "r²SCAN+rVV10", "program": "our DFT code", "known_error": "On layered crystals in our tests, it missed measured formation enthalpies by 0.08 eV per atom and volumes by 1.9% on average. Its competing phases and elements may have used any of our builds. Put on one zero, their energies agreed within 0.13 meV per atom in nine of ten, but about one magnetic run in fifty ended in another state."}, "notes": ["A learned potential took the relaxation's first steps, and DFT finished it. No distortion of lower symmetry was looked for, except any that an order of spins or orbitals brings, so the crystal may be unstable against one.", "The values with spin–orbit coupling rest on a further run, with no atom moved. All the others leave it out. In our tests on six compounds, our DFT code and VASP differed by 0.01 eV per atom on average in the coupling's effect on the formation energy.", "The hull is built from a list of measured and predicted phases of these elements, in the same method. Most of those were relaxed by a learned potential and then loosely by DFT, which in a few left the potential's cell as it was.", "In our tests the cohesive energies of 22 transition metals missed by 0.4 eV per atom on average, and a compound carries its elements' errors in proportion.", "A label such as Se1 counts that element's sites, in the structure's order.", "Through its 6 Se, W shares edges with 6 W. Through its 6 Se, Mo shares edges with 6 Mo.", "The formation energy is relative to bcc W, bcc Mo and trigonal Se.", "The gap in r²SCAN+rVV10 is typically 20 to 30% too narrow, by our tests."], "caution": "Some of these results are doubtful; see the notes after them.", "values": {"formation_energy_eV_per_atom": -0.652, "energy_above_hull_meV_per_atom": 11, "cohesive_energy_eV_per_atom": 4.99, "band_gap_eV": 1.13, "gap_is_direct": false, "least_direct_gap_eV": 1.36, "density_g_per_cm3": 8.13, "volume_Å3_per_atom": 21.28, "magnetic_order": "none", "formation_energy_with_spin_orbit_eV_per_atom": -0.635, "band_gap_with_spin_orbit_eV": 1.05, "least_direct_gap_with_spin_orbit_eV": 1.1, "dimensions_of_bonding": 2, "is_polar": false, "nearest_neighbours_Å": {"Mo–Se": 2.53, "W–Se": 2.53}, "neighbours": {"W": "6 Se at 2.53 Å and 6 W at 3.30 Å [WSe₆ trigonal prism]", "Mo": "6 Se at 2.53 Å and 6 Mo at 3.30 Å [MoSe₆ trigonal prism]", "Se1": "3 Mo at 2.53 Å", "Se2": "3 W at 2.53 Å", "Se3": "3 W at 2.53 Å"}, "lowest_mixture_of_other_formulas": [{"formula": "W3MoSe8", "space_group": "P-6m2", "share_of_atoms": 0.667, "formation_energy_eV_per_atom": -0.649, "structure_is_from": "the Materials Project"}, {"formula": "WMoSe4", "space_group": "P-6m2", "share_of_atoms": 0.333, "formation_energy_eV_per_atom": -0.685, "structure_is_from": "the Materials Project"}], "energy_above_that_mixture_meV_per_atom": 9}, "structure": {"cell": {"a": 3.301, "c": 20.302}, "sites": [["W", "2g", 0, 0, 0.3232], ["Mo", "1c", "1/3", "2/3", 0], ["Se", "2g", 0, 0, 0.0817], ["Se", "2h", "1/3", "2/3", 0.2412], ["Se", "2h", "1/3", "2/3", 0.4052]], "relaxed_in": "r²SCAN+rVV10", "before_relaxation": {"source": "a calculated one from the Alexandria database", "space_group": "P-6m2", "cell": {"a": 3.323, "c": 21.907}, "sites": [["W", "2g", 0, 0, 0.3231], ["Mo", "1c", "1/3", "2/3", 0], ["Se", "2g", 0, 0, 0.0764], ["Se", "2h", "1/3", "2/3", 0.2464], ["Se", "2h", "1/3", "2/3", 0.3999]]}}, "notes_on_the_results": {"notes": ["In a separate calculation of its elastic constants at 0 K, a strain lowered the structure's energy, so it came out mechanically unstable. These values are for it undistorted.", "The strongest bonds, judged by their lengths, form layers, and the shortest contact between those is Se–Se at 3.76 Å.", "The crystal lies 11 meV per atom above another structure of this formula, one from our own calculations in space group Cmcm. That structure has a formation energy of −0.663 eV per atom and 20.7 Å³ per atom, and is listed with 18 atoms in its primitive cell. On its own mesh of k-points, that structure's gap is 1.1 eV in r²SCAN+rVV10.", "No moments survive from a start with parallel spins.", "The band gap is indirect, from A to a point near k = (0.18, 0.18, 0). The least direct gap lies at H. Here k is in the reciprocal axes of the conventional cell."]}, "run_times": {"relaxation_and_ground_state": ["The learned potential PET-MAD, first guess at the structure, which DFT may not use (9 atoms): 10 s on 4 vCPUs (Intel Xeon).", "Our DFT code, r²SCAN+rVV10 single point, 2 runs (9 atoms): 8 s (36 k-points) and 36 s (98 k-points, spin-polarised) on 4 vCPUs.", "Our DFT code, r²SCAN+rVV10 relaxation, 2 runs (9 atoms, 98 k-points): 16 s (2 steps) and 30 s (7 steps) on 4 vCPUs (AMD EPYC).", "Our DFT code, r²SCAN+rVV10 relaxation (9 atoms, 242 k-points, 2 steps): 9 s on 16 vCPUs (AMD EPYC).", "Our DFT code, r²SCAN+rVV10 single point with band energies, 2 runs (9 atoms, 98 k-points): 15 s (bands at 18 k-points) and 28 s (bands at 47 k-points) on 4 vCPUs (AMD EPYC).", "Our DFT code, r²SCAN+rVV10+SOC single point with band energies (9 atoms, 36 k-points, bands at 11 k-points): 12 s on 16 vCPUs (AMD EPYC).", "Together these used 15 vCPU-minutes."]}}